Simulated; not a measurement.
{"formula": "Sc8FeBi2", "space_group": "Immm", "property": "altermagnetism and spin splitting", "method": {"name": "r²SCAN", "program": "dft", "known_error": "Its classing of a given order agreed with a second analysis for all 137 antiferromagnets in our tests, so it is as sure as the calculated order and structure."}, "notes": ["The values leave out spin–orbit coupling.", "The remaining notes are on the crystal's structure and ground state.", "r²SCAN puts the magnetic metals Cr, Fe and Co too low in energy beside many of their compounds, so one that has been made can seem unstable, most of all where that element is among its competing phases."], "caution": "The crystal's structure or ground state is in some doubt; see the notes after the results.", "structure": {"cell": {"a": 5.131, "b": 6.548, "c": 14.68}, "sites": [["Sc", "4g", 0, 0.2401, 0], ["Sc", "4i", 0, 0, 0.1857], ["Sc", "8l", 0, 0.237, 0.3831], ["Fe", "2b", 0, 0.5, 0.5], ["Bi", "4j", 0.5, 0, 0.3126]], "relaxed_in": "r²SCAN", "starting_structure": "a calculated one from the Alexandria database"}, "values": {"is_altermagnet": false, "largest_spin_moment_within_a_sphere_μB": 0.66}, "ground_state": {"method": "r²SCAN", "program": "dft", "energy_above_hull_meV_per_atom": 144, "magnetic_order": "antiferromagnetic", "kind_of_order_is_decided_in_this_method": false}, "notes_on_the_results": {"notes": ["In the calculated order, spins are opposed in half of the Fe–Sc2 pairs at 3.74 Å and in half of the Sc2–Sc2 pairs at 4.57 Å. An element's sites are numbered as they come in the structure. The real crystal's pattern can be another.", "It isn't an altermagnet, since a translation takes one spin's atoms to the other's, which makes the two spins' bands the same at every k-point. None of the orders that were searched is one.", "The remaining notes are on the crystal's structure and ground state.", "The magnetic order is undecided, since the lowest states are too close to rank with confidence. DFT often gives a metal weak moments that the real one lacks, so this one's may not be real."]}}